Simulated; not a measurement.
{"formula": "BaYAgTe2S", "space_group": "Cmcm", "property": "effective masses", "method": {"name": "r²SCAN+rVV10 without spin–orbit coupling or phonons, as the bare bands' conductivity masses, averaged over each edge's carriers at 300 K", "program": "The DFT code and BoltzTraP2 26.3.1", "known_error": "In our tests against HSE06 with spin–orbit coupling, r²SCAN's mean masses were 8% off for the electrons of 12 semiconductors and 13% off for the holes of nine, which were mostly too light."}, "notes": ["A carrier's mass is the harmonic mean over directions.", "The distance to the next band is the least at one k-point, among the states within 0.1 eV of the edge.", "Spin–orbit coupling on its heavy atoms can change the masses markedly.", "Coordinates of k are in the reciprocal axes of the conventional cell.", "The remaining notes are on the crystal's structure and ground state.", "r²SCAN+rVV10 puts Cu's and Ag's filled d levels too high, so such a compound's gap is typically 0.6 to 1.1 eV too narrow, and can close.", "With spin–orbit coupling a gap in r²SCAN+rVV10 is usually too narrow, so it needn't be nearer the real one than the gap without."], "structure": {"cell": {"a": 4.404, "b": 14.74, "c": 10.723}, "sites": [["Ag", "4c", 0, 0.4791, 0.25], ["Ba", "4c", 0, 0.7298, 0.25], ["Y", "4a", 0, 0, 0], ["Te", "8f", 0, 0.3577, 0.0528], ["S", "4c", 0, 0.0692, 0.25]], "relaxed_in": "r²SCAN+rVV10", "starting_structure": "a calculated one from the Open Quantum Materials Database"}, "values": {"electron_mass_mₑ": 0.5, "electron_masses_by_direction_mₑ": {"along a": 0.31, "along b": 0.63, "along c": 0.83}, "electron_density_of_states_mass_mₑ": 0.53, "effective_density_of_conduction_states_at_300_K_per_cm3": 9.7e+18, "conduction_bottom_at": "zone-boundary point k = (0, 1, 0)", "distance_to_the_next_conduction_band_eV": 0.4, "hole_mass_mₑ": 0.55, "hole_masses_by_direction_mₑ": {"along a": 0.31, "along b": 0.6, "along c": 1.7}, "hole_density_of_states_mass_mₑ": 0.64, "effective_density_of_valence_states_at_300_K_per_cm3": 1.3e+19, "valence_top_at": "Γ", "distance_to_the_next_valence_band_eV": 0.03}, "ground_state": {"method": "r²SCAN+rVV10", "program": "dft", "energy_above_hull_meV_per_atom": 37, "magnetic_order": "none"}, "run_times": {"this_property": ["r²SCAN+rVV10 single point with band energies, 6 runs (12 atoms, 45 k-points): from 13 s (bands at 42 k-points) to 24 s (bands at 252 k-points) on 16 vCPUs (AMD EPYC), summing to 1.9 min.", "BoltzTraP2, band interpolation and Boltzmann transport (12 atoms, 6 bands, 608 irreducible k-points): 13 s on 4 vCPUs (AMD EPYC).", "Together these used 31 vCPU-minutes."]}}